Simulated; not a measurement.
{"formula": "HfTiO4", "space_group": "P2/c", "property": "surface energy and band edges", "of": {"face": "(0 1 0)", "termination": "2 O, with Hf at 0.83 Å beneath it as cut"}, "method": {"name": "r²SCAN on a slab, with HSE06 for the band edges that are marked so", "program": "dft", "known_error": "In our tests on ten faces, ionisation energies were on average 0.4 eV off in HSE06 and 0.8 in r²SCAN, and up to 1.1 and 1.7 too low (MgO), and seven faces' affinities 0.3 and 0.4 eV off on average, and up to 0.9 and 1.2; the surface energy is untested."}, "notes": ["The cut breaks 16.4 Hf–O (2.20 Å) bonds per nm², for the two new faces together.", "The slab is bare and stoichiometric. A learned potential (PET-OMat) chose its cut and starting positions, from which r²SCAN relaxed it, with its middle held. A reconstruction may have been missed.", "The values leave out spin–orbit coupling.", "The remaining notes are on the crystal's structure and ground state.", "In a wide-gap oxide of Ti, V, Nb, Ta, Mo or W, the gap in r²SCAN is typically 0 to 15% below the measured edge of absorption, by our tests."], "caution": "Some of these results are doubtful; see the notes after them.", "values": {"surface_energy_J_per_m2": 0.78, "ionisation_energy_eV": 8.28, "electron_affinity_eV": 4.75, "ionisation_energy_hse06_eV": 9.09, "electron_affinity_hse06_eV": 4.26, "gap_at_face_eV": 3.54, "tensile_surface_stress_averaged_over_directions_N_per_m": 2.3, "outer_atoms_move_out_from_slab_middle_A": {"O": -0.01}}, "structure": {"cell": {"a": 4.884, "b": 5.163, "c": 5.021, "beta": 97}, "sites": [["Hf", "2e", 0, 0.2369, 0.25], ["Ti", "2f", 0.5, 0.6971, 0.25], ["O", "4g", 0.2377, 0.0764, 0.5902], ["O", "4g", 0.2544, 0.4355, 0.9944]], "relaxed_in": "r²SCAN", "starting_structure": "a calculated one from the Alexandria database", "slab": {"atoms": 36, "thickness_A": 15.5, "surface_cell": {"a": 4.88, "b": 5.02, "gamma": 97.0}}}, "ground_state": {"method": "r²SCAN", "program": "dft", "energy_above_hull_meV_per_atom": 17, "magnetic_order": "none"}, "notes_on_the_results": {"notes": ["The surface stress isn't converged with thickness: a thinner slab gives 3.0 N/m.", "Another cut of this face gives 2.03 J/m²."]}, "run_times": {"this_property": ["The learned potential PET-OMat, first guess at the structure, which DFT may not use (12 atoms): 12 s on 4 vCPUs (AMD EPYC).", "The learned potential PET-OMat, screening and relaxations of candidate slabs, 4 runs (at most 128 atoms): from 43 s (1 face) to 6.0 min (12 faces) on 16 vCPUs, summing to 10 min.", "r²SCAN relaxation in a fixed cell, 7 runs (cell with vacuum): from 12 s (24 atoms, 16 k-points, 8 steps) to 43 s (72 atoms, 12 k-points, 7 steps) on 16 vCPUs (AMD EPYC), summing to 3.1 min.", "r²SCAN single point, 7 runs: from 8 s (12 atoms, 100 k-points) to 21 s (24 atoms, 20 k-points, cell with vacuum) on 4 vCPUs (AMD EPYC), summing to 98 s.", "r²SCAN single point, 6 runs (cell with vacuum): from 13 s (48 atoms, 6 k-points) to 43 s (72 atoms, 16 k-points) on 16 vCPUs (AMD EPYC), summing to 2.0 min.", "r²SCAN single point with band energies, 3 runs (cell with vacuum): from 31 s (36 atoms, 20 k-points, bands at 38 k-points) to 73 s (72 atoms, 16 k-points, bands at 29 k-points) on 16 vCPUs (AMD EPYC), summing to 2.3 min.", "r²SCAN single point with band energies, 2 runs (12 atoms, bands at 1 k-point): 7 s (40 k-points) and 8 s (60 k-points) on 4 vCPUs (AMD EPYC).", "HSE06 single point with band energies (12 atoms, 40 k-points, bands at 5 k-points): 14 s on 16 vCPUs (AMD EPYC).", "HSE06 single point, 3 runs (cell with vacuum): from 92 s (24 atoms, 9 k-points) to 7.6 min (48 atoms, 6 k-points) on 16 vCPUs (AMD EPYC), summing to 11 min.", "Together these used 7.9 vCPU-hours.", "These runs were for 4 cuts of its faces together."]}}